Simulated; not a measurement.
{"formula": "Nb8N", "space_group": "P4_2/mnm", "property": "relaxed structure and formation energy", "method": {"name": "r²SCAN", "program": "dft", "known_error": "On alloys and other crystals with few anions or none in our tests, it missed measured formation enthalpies by 0.05 eV per atom and volumes by 1.5% on average. Its competing phases and elements may have used any of our builds. Put on one zero, their energies agreed within 0.13 meV per atom in nine of ten, but about one magnetic run in fifty ended in another state."}, "notes": ["A learned potential took the relaxation's first steps, and DFT finished it. No distortion of lower symmetry was looked for, except any that an order of spins or orbitals brings, so the crystal may be unstable against one.", "The hull is built from a list of measured and predicted phases of these elements, in the same method. Most of those were relaxed by a learned potential and then loosely by DFT, which in a few left the potential's cell as it was.", "In our tests the cohesive energies of 22 transition metals missed by 0.4 eV per atom on average, and a compound carries its elements' errors in proportion.", "The states at the Fermi level are averaged over about 0.1 eV.", "A label such as Nb1 counts that element's sites, in the structure's order.", "The formation energy is relative to bcc Nb and N₂ molecules.", "Our list of phases has no other structure of this formula, so none was compared."], "structure": {"cell": {"a": 9.598, "c": 3.267}, "sites": [["Nb", "4f", 0.154, 0.154, 0], ["Nb", "4f", 0.3887, 0.3887, 0], ["Nb", "8i", 0.1164, 0.6262, 0], ["N", "2a", 0, 0, 0]], "relaxed_in": "r²SCAN", "before_relaxation": {"source": "a guess, made by putting other elements into another crystal's structure, and relaxing or resizing it with learned potentials", "space_group": "P4_2/mnm", "cell": {"a": 9.617, "c": 3.263}, "sites": [["Nb", "4f", 0.1536, 0.1536, 0], ["Nb", "4f", 0.3881, 0.3881, 0], ["Nb", "8i", 0.1144, 0.6285, 0], ["N", "2a", 0, 0, 0]]}}, "values": {"formation_energy_eV_per_atom": -0.325, "energy_above_hull_meV_per_atom": 26, "cohesive_energy_eV_per_atom": 6.57, "band_gap_eV": 0.0, "states_at_fermi_level_per_eV_per_atom": 0.82, "unenhanced_sommerfeld_coefficient_mJ_per_K2_per_mol_of_atoms": 1.93, "density_g_per_cm3": 8.36, "volume_Å3_per_atom": 16.72, "magnetic_order": "none", "dimensions_of_bonding": 3, "is_polar": false, "nearest_neighbours_Å": {"Nb–N": 2.09, "Nb–Nb": 2.76}, "neighbours": {"Nb1": "1 N at 2.09 Å and 13 Nb at 2.76 to 3.34 Å", "Nb2": "2 N at 2.23 Å (94° apart) and 14 Nb at 3.00 to 3.47 Å", "Nb3": "14 Nb at 2.76 to 3.49 Å", "N": "6 Nb (2 at 2.09 and 4 at 2.23 Å) [NNb₆ octahedron, angles 86 to 94°]"}, "lowest_mixture_of_other_formulas": [{"formula": "Nb", "share_of_atoms": 0.667}, {"formula": "Nb2N", "space_group": "P-31m", "share_of_atoms": 0.333, "formation_energy_eV_per_atom": -1.052, "structure_is_from": "the Materials Project"}], "energy_above_that_mixture_meV_per_atom": 26}, "notes_on_the_results": {"notes": ["The relaxed crystal is itself among the listed phases, one built by analogy with a form of V₈N.", "No lower state came from starting with parallel or opposed spins."]}, "run_times": {"relaxation_and_ground_state": ["The learned potential PET-MAD, first guess at the structure, which DFT may not use (18 atoms): 13 s on 4 vCPUs (AMD EPYC).", "r²SCAN single point, 8 runs (18 atoms): from 16 s (108 k-points, light settings) to 37 s (288 k-points) on 4 vCPUs (AMD EPYC), summing to 3.4 min.", "r²SCAN single point, 4 runs (18 atoms, 108 k-points, spin-polarised, light settings): 10 to 16 s each on 16 vCPUs (AMD EPYC), summing to 52 s.", "r²SCAN relaxation (18 atoms, 126 k-points, 6 steps): 16 s on 16 vCPUs (AMD EPYC).", "r²SCAN single point with band energies (18 atoms, 144 k-points, bands at 102 k-points): 16 s on 16 vCPUs (AMD EPYC).", "Together these used 37 vCPU-minutes."]}}